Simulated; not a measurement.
{"formula": "NiHfF6", "space_group": "R-3", "property": "magnetic ground state among collinear orders", "method": {"name": "r²SCAN+U (U = 2.4 eV on Ni)", "program": "dft", "known_error": "On oxides and halides with a U in our tests, it told rightly whether a magnet has a net moment or is an antiferromagnet in 158 of 184, missed measured ordered moments by 0.3 μB on average, and gave an order to 10 of 11 that really have none. Its competing phases and elements may have used one too. Put on one zero, their energies agreed within 0.13 meV per atom in nine of ten, but about one magnetic run in fifty ended in another state."}, "notes": ["The moments are spins alone, and a site's is that within a sphere whose radius is about 0.4 of its atom's shortest bond.", "The values with spin–orbit coupling rest on a further run, with no atom moved and the spins started along c. All the others leave it out.", "In our tests on five chlorides and bromides, the gap in r²SCAN with a U was up to 1.5 eV too narrow. We have tested no fluoride, whose gap may be several eV too narrow."], "caution": "Some of these results are doubtful; see the notes after them.", "structure": {"cell": {"a": 5.307, "c": 13.925}, "sites": [["Ni", "3a", 0, 0, 0], ["Hf", "3b", 0, 0, 0.5], ["F", "18f", -0.0011, 0.3951, 0.2498]], "relaxed_in": "r²SCAN+U (U = 2.4 eV on Ni)", "starting_structure": "a calculated one, made by putting other elements into a structure from the Materials Project or the Crystallography Open Database and relaxing it with the learned potential PET-OMat"}, "values": {"magnetic_order": "antiferromagnetic", "kind_of_order_is_decided_in_this_method": true, "net_moment_μB_per_formula_unit": 0.0, "site_moments_μB": {"Ni": [1.77, -1.77]}, "with_spin_orbit": {"sizes_of_spin_moments_μB": {"Ni": 1.77}}, "without_it_on_the_same_k_points": {"sizes_of_spin_moments_μB": {"Ni": 1.77}}, "list_of_orders": [{"order": "the ground state's order (spins opposed in 2/3 of the Ni–Ni pairs at 5.31 Å and 1/3 at 5.56 Å)", "energy_meV_per_magnetic_atom": -1.2}, {"order": "spins opposed in none of the Ni–Ni pairs at 5.31 Å and all at 5.56 Å", "energy_meV_per_magnetic_atom": -1.1}, {"order": "spins opposed in 2/3 of the Ni–Ni pairs at 5.31 Å and 2/3 at 5.56 Å", "energy_meV_per_magnetic_atom": 0.0}, {"order": "parallel spins", "energy_meV_per_magnetic_atom": 0}]}, "ground_state": {"method": "r²SCAN+U", "program": "dft", "energy_above_hull_meV_per_atom": 13}, "notes_on_the_results": {"notes": ["By their coarse meshes of k-points, the list's energies can be several meV off.", "Spins are opposed in 2/3 of the Ni–Ni pairs at 5.31 Å and in 1/3 at 5.56 Å. The spins form alternating (101) layers, 4.4 Å apart.", "This is the lowest state found from five collinear starts. The list's distances and energies, per Ni, are from rougher runs with fewer k-points, on the structure relaxed from parallel spins. With the full k-points, and relaxed only where that promised a gain, this state lies 1.2 meV per Ni below parallel spins. Relaxing this order promised next to no gain, so its structure is the one to which the parallel start relaxed. The list leaves out the state without moments, which lies at +3158."]}}